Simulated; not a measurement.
{"material": "amorphous Si₆₃Al₃₂Ti₅ oxynitride with 9% N", "family": "silicate, aluminate and oxynitride glasses", "design": {"Al": 32, "Mg": 0, "Sr": 0, "La": 0, "Y": 0, "Sc": 0, "Ta": 0, "Ti": 5, "nitrogen": 9}, "nominal_atomic_percent": {"Si": 22.82, "Al": 11.59, "Ti": 1.81, "O": 58.04, "N": 5.74}, "method": "A learned potential (a NEP fitted to r²SCAN) cooled 16 melts of about 401 atoms from 3837 K at 7 K/ps in LAMMPS. Anions were kept from pairing in the melts, and any percentage of N in the name is of the anions. The densities and neighbours are the potential's, at 300 K, over the 16 that stayed amorphous. The mean coordination counts the anions around a cation, which lie within 2.4 Å of Al, 2.1 Å of Si and 2.55 Å of Ti, or 0.1 Å more for nitrogen. The neighbours are counted in the same way. The rest are means over small cells, which the potential quenched faster. r²SCAN in the DFT code relaxed the atoms without spin, in a cell whose volume the potential had set, and HSE06 was run on the result. A gap lies between a cell's highest filled and lowest empty levels at Γ, so tail and defect states count. The formation energy is from the elements' crystals and O₂ and N₂ molecules, with no correction. The quench is many orders of magnitude faster than any real melt's, and the glass has no hydrogen or pores, so a deposited film may be denser or lighter. This composition may crystallise, unmix or lose nitrogen when it is really melted.", "check_against_measurements": {"summary": "This method's density was compared with 56 measurements on bulk silicate, aluminate and oxynitride glasses, of which 23 were new after the potential's last refit. It was 4% low on average and 11% low at worst, in the only glass with Ta, and a change between two glasses was off by 3.7% (root mean square). Only one glass had Ti, and every one with nitrogen also had Mg, Sr, Sc, Y or La. The number density is the same quantity over the known mean mass, so it has the same errors. No deposited film was compared, and nor was any gap, formation energy or coordination number.", "properties": {"density": {"bar": "met", "least_change_taken_as_resolved": "8%"}, "number density": {"bar": "met", "least_change_taken_as_resolved": "8%"}}}, "density_g_per_cm3": {"mean": 2.461, "standard_error": 0.014}, "atoms_per_nm3": {"mean": 72.319, "standard_error": 0.418}, "mean_coordination": {"mean": 4.089, "standard_error": 0.006}, "formation_energy_ev_per_atom": {"mean": -2.76, "standard_error": 0.009}, "r2scan_gap_ev": {"mean": 2.826, "standard_error": 0.224}, "hse06_gap_ev": {"mean": 4.049, "standard_error": 0.231}, "each_glass_density_g_per_cm3": [2.495, 2.471, 2.373, 2.502, 2.524, 2.499, 2.459, 2.556, 2.481, 2.398, 2.383, 2.413, 2.493, 2.457, 2.369, 2.502], "neighbours": {"Al": {"O": {"number": 3.78, "distance_angstrom": 1.806}, "N": {"number": 0.397, "distance_angstrom": 1.888}}, "Si": {"O": {"number": 3.485, "distance_angstrom": 1.632}, "N": {"number": 0.517, "distance_angstrom": 1.72}}, "Ti": {"O": {"number": 3.931, "distance_angstrom": 1.936}, "N": {"number": 0.707, "distance_angstrom": 1.951}}}, "small_cells": {"asked": 6, "relaxed": 6, "with_hse06": 6, "whose_relaxation_ended_early": 0, "with_crystalline_order": 0}, "run_times": ["a learned potential's quench at 7 K/ps in LAMMPS, 4 melts to a run, 4 runs (398 to 403 atoms): 2,963 to 4,656 s each on 4 vCPUs (AMD EPYC, Intel Xeon).", "a learned potential's quench of 6 small cells in LAMMPS (80 atoms): 249 s on 4 vCPUs (AMD EPYC).", "r²SCAN relaxation, 6 runs (80 atoms): 25 to 101 s each on 16 vCPUs (AMD EPYC, Intel Xeon).", "r²SCAN single point, 6 runs (80 atoms): 6 to 15 s each on 16 vCPUs (AMD EPYC, Intel Xeon).", "HSE06 single point, 6 runs (80 atoms): 14 to 52 s each on 16 vCPUs (AMD EPYC, Intel Xeon)."]}